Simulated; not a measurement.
{"material": "amorphous SiO₂/largely crystalline HfO₂ with an oxide layer of 75% Zr and 25% Sn", "family": "dipole layers between amorphous silica and largely crystalline hafnia", "design": {"dopant": "Zr", "codopant": "Sn", "share": 25}, "added_cations_1e14_per_cm2": {"Sn": 1.81, "Zr": 5.44}, "method": "Learned potentials made this structure. NEP89 quenched the two films, and PET-MAD relaxed them, and then, with every mass set to 25 u, melted the middle of the stack at 5000 K, held it at 3200 K for 4.5 ps, cooled it to 1400 K in 9 ps and then to 100 K, and relaxed it. r²SCAN at 500 eV (PAW, Γ point, dipole correction) then relaxed it for up to 12 steps, towards 0.12 eV/Å. Atoms tagged 0 stayed where the potentials put them, and those tagged 2 moved as one body. The undoped stacks' and crystalline oxides' values were calculated beforehand in the DFT code, with the same PAW files. A threshold shift is the vacuum step of a blank, which is the same stack with a layer of HfO₂, less this stack's.", "check_against_measurements": "This method missed its check: for six elements, differences between mean shifts were 0.32 V off, where 0.25 was allowed and predicting no change gives 0.44. That supports a large change's direction, and not its size. The other quantities are unchecked. No measured shift was compared for Sn. No measured shift was compared for Zr.", "limits": "There is no silicon channel, gate metal or fixed charge, and the layer was put at the interface by hand. The potentials have no explicit long-range electrostatics. PET-MAD's energies favour large dipoles more than r²SCAN's do, so it probably exaggerates differences between layers. The slab's free faces can set its gap. The melt's height is fixed by an assumed volume for each oxide, which the added thickness mostly repeats.", "note": "This is one small glass. Its step scatters from glass to glass by 0.6 to 1.2 V, depending on the layer, so only the mean of many is a prediction. A state's shares are as the DFT code divides it among the atoms, and another division would give other shares.", "zero_of_the_shifts": "The blank only adds HfO₂ to HfO₂, which should shift nothing, yet its vacuum step lies 0.26 ± 0.05 V from that of the stack with no layer, for an unknown cause. So the zero of these shifts is unsure by about that much, and those from the blank were mostly more negative than the measured ones. This layer's mean shift is negative from the blank and positive from the stack with no layer, so the calculation doesn't show which way it moves a threshold.", "threshold_shift_of_all_cells_V": {"mean": -0.15, "standard_error": 0.069, "cells": 124, "mean_from_the_stack_with_no_layer": 0.107}, "r2SCAN": {"vacuum_step_hafnia_less_silica_eV": -1.51, "slab_gap_eV": 3.318, "highest_filled_state_shares": {"O": 0.95, "Si": 0.0, "Hf": 0.05, "Zr": 0.0, "Sn": 0.0}, "lowest_empty_state_shares": {"O": 0.49, "Si": 0.0, "Hf": 0.25, "Zr": 0.05, "Sn": 0.21}, "threshold_shift_V": 0.017, "largest_force_left_eV_per_angstrom": 0.054, "dopants": {"Sn": {"effective_coordination_number": 5.44, "oxygen_bond_angstrom": 2.049, "share_of_its_oxygens_on_Si": 0.27, "share_of_its_oxygens_on_Hf": 0.55}, "Zr": {"effective_coordination_number": 5.35, "oxygen_bond_angstrom": 2.081, "share_of_its_oxygens_on_Si": 0.23, "share_of_its_oxygens_on_Hf": 0.65}}, "Si_O_Si_bridges": 43, "oxygens_on_one_Si": 10, "O_O_bonds": 0}, "HSE06_on_that_structure": {"vacuum_step_hafnia_less_silica_eV": -1.611, "slab_gap_eV": 4.371}, "structure_from_the_learned_potentials": {"cell_angstrom": [10.5, 10.5, 29.0], "elements": "O Si Si O O Si Si O O Si O O Si O O O O O Si O O O O O O O O O Si O O Si O O O Si Si O O O Si O O O Si O O Si O O Si Si Si O Si O O O O Si O O Si Si Si O Si Si O O O O Hf Hf O Hf Hf O O O Hf Hf O O O O O O O O O O Hf O O O Hf Hf Hf O O O O O O Hf O Hf O O O O O O O O O Hf Hf Hf O O O Hf O O O Hf O O Hf Hf Hf O O Hf O O Hf O O Hf O Hf O O Zr Zr Zr O Zr O O O O O Sn O O Zr O O Sn O O Zr O O", "tags": "100010111110100100110000101010101110111100001000010111000110101000100110121112112212122212122221121221112221121211222221211111121211212222111122111111111111111111111111", "positions_angstrom": [[10.176, 10.487, 9.922], [2.773, 7.508, 6.013], [5.548, 6.995, 6.817], [3.584, 1.217, 7.758], [2.038, 1.316, 10.026], [3.217, 6.475, 8.523], [10.255, 4.683, 10.456], [2.28, 2.489, 12.428], [4.496, 0.76, 10.3], [6.432, 3.499, 14.326], [8.445, 2.396, 9.198], [2.497, 7.604, 7.612], [1.297, 2.222, 11.164], [8.548, 8.969, 5.855], [0.393, 4.509, 6.592], [0.753, 9.729, 12.446], [6.854, 7.806, 7.329], [10.115, 5.268, 8.955], [3.488, 1.594, 9.344], [5.326, 7.396, 12.866], [9.142, 8.653, 8.425], [6.147, 5.694, 6.056], [2.276, 0.732, 5.626], [8.913, 0.657, 7.392], [0.857, 3.526, 10.359], [10.33, 0.14, 5.248], [10.464, 1.561, 11.812], [8.212, 4.478, 7.299], [10.142, 10.485, 11.558], [4.796, 1.503, 5.476], [8.824, 4.148, 11.034], [2.027, 4.667, 6.545], [2.889, 6.74, 10.064], [8.664, 9.902, 11.913], [3.838, 3.15, 9.57], [0.05, 9.358, 8.846], [5.219, 3.989, 9.502], [3.737, 0.157, 13.006], [6.004, 10.008, 11.863], [3.415, 9.068, 11.051], [6.69, 4.342, 6.756], [7.545, 0.778, 5.132], [4.416, 7.71, 5.861], [2.776, 3.269, 6.136], [7.369, 0.157, 11.271], [5.593, 3.934, 7.898], [2.401, 5.958, 5.578], [9.656, 5.201, 7.407], [9.346, 6.672, 6.796], [7.682, 1.702, 11.706], [8.824, 0.057, 5.86], [1.583, 5.793, 12.626], [2.225, 8.006, 10.804], [0.999, 8.421, 9.842], [1.202, 10.078, 5.953], [2.55, 5.073, 8.034], [4.798, 6.534, 8.177], [0.383, 5.726, 11.516], [5.117, 5.34, 10.366], [6.364, 1.635, 5.889], [6.335, 3.183, 10.301], [6.475, 1.238, 7.471], [7.864, 2.911, 10.641], [3.366, 1.736, 6.242], [7.773, 1.135, 8.454], [0.888, 9.844, 7.544], [4.421, 10.242, 11.558], [8.456, 7.984, 7.121], [6.737, 3.186, 5.644], [4.984, 2.712, 14.458], [7.325, 0.104, 9.638], [1.851, 8.677, 5.36], [2.996, 0.679, 18.716], [4.573, 2.2, 23.442], [6.397, 4.373, 12.973], [8.194, 3.102, 19.786], [0.872, 8.622, 19.604], [2.822, 1.052, 23.867], [10.31, 2.6, 15.983], [9.601, 10.189, 16.216], [2.82, 10.117, 22.339], [6.325, 10.116, 22.337], [0.831, 4.499, 18.067], [4.572, 3.453, 21.861], [7.054, 8.497, 15.241], [6.325, 8.743, 23.808], [9.823, 8.742, 23.819], [8.084, 8.705, 21.856], [4.607, 1.86, 18.211], [2.82, 6.304, 23.868], [2.753, 9.775, 20.235], [4.573, 0.728, 22.052], [9.82, 4.862, 22.343], [8.072, 5.981, 22.048], [6.324, 1.051, 23.866], [3.0, 7.593, 18.877], [6.308, 0.736, 18.592], [4.572, 7.45, 23.439], [4.518, 3.375, 19.778], [1.064, 8.704, 21.856], [8.075, 3.455, 21.859], [9.825, 9.795, 20.104], [7.622, 9.606, 18.054], [9.888, 2.168, 19.733], [1.072, 0.732, 22.05], [2.819, 4.864, 22.346], [4.571, 5.978, 22.053], [1.12, 3.244, 19.681], [6.239, 4.681, 20.173], [6.324, 3.492, 23.814], [1.532, 1.878, 17.989], [8.074, 0.731, 22.047], [1.602, 9.792, 17.839], [0.531, 7.414, 17.877], [1.071, 3.453, 21.863], [2.818, 8.744, 23.807], [6.322, 6.303, 23.866], [8.074, 2.198, 23.441], [6.322, 4.865, 22.343], [3.18, 1.925, 14.02], [4.573, 8.703, 21.856], [6.46, 4.275, 15.837], [6.389, 9.886, 20.241], [8.389, 3.324, 16.37], [8.167, 7.019, 17.745], [7.782, 2.66, 14.578], [9.824, 4.662, 20.193], [8.074, 7.45, 23.439], [2.521, 5.788, 16.419], [9.818, 3.49, 23.817], [8.44, 8.645, 16.533], [0.638, 0.812, 16.5], [1.069, 7.452, 23.44], [2.848, 4.531, 20.223], [9.819, 6.299, 23.868], [9.823, 10.112, 22.341], [9.822, 1.047, 23.868], [1.07, 5.979, 22.052], [4.527, 8.51, 19.75], [6.253, 7.39, 19.59], [4.638, 9.857, 18.293], [9.789, 5.804, 18.446], [2.822, 3.493, 23.818], [1.071, 2.198, 23.445], [6.407, 2.069, 20.056], [9.527, 5.084, 16.282], [2.352, 7.736, 16.865], [0.921, 4.486, 15.887], [6.374, 5.796, 18.309], [1.951, 0.555, 14.974], [2.023, 9.168, 13.902], [5.265, 6.63, 16.769], [2.644, 3.276, 15.507], [1.955, 7.458, 12.397], [1.006, 5.384, 14.066], [9.662, 7.304, 19.924], [4.895, 5.554, 12.331], [2.853, 2.033, 20.147], [4.541, 5.626, 14.467], [5.32, 7.544, 14.86], [2.97, 5.061, 12.303], [4.768, 4.496, 18.073], [8.05, 8.57, 19.798], [8.052, 4.491, 18.251], [1.053, 8.327, 15.311], [4.24, 4.581, 16.092], [3.605, 8.536, 15.258], [7.731, 1.985, 17.779]]}, "structure_after_r2SCAN": {"cell_angstrom": [10.5, 10.5, 29.0], "elements": "O Si Si O O Si Si O O Si O O Si O O O O O Si O O O O O O O O O Si O O Si O O O Si Si O O O Si O O O Si O O Si O O Si Si Si O Si O O O O Si O O Si Si Si O Si Si O O O O Hf Hf O Hf Hf O O O Hf Hf O O O O O O O O O O Hf O O O Hf Hf Hf O O O O O O Hf O Hf O O O O O O O O O Hf Hf Hf O O O Hf O O O Hf O O Hf Hf Hf O O Hf O O Hf O O Hf O Hf O O Zr Zr Zr O Zr O O O O O Sn O O Zr O O Sn O O Zr O O", "tags": "100010111110100100110000101010101110111100001000010111000110101000100110121112112212122212122221121221112221121211222221211111121211212222111122111111111111111111111111", "positions_angstrom": [[10.154, 10.508, 9.888], [2.773, 7.508, 6.013], [5.548, 6.995, 6.817], [3.584, 1.217, 7.758], [1.995, 1.313, 9.983], [3.217, 6.475, 8.523], [10.196, 4.686, 10.444], [2.261, 2.487, 12.353], [4.474, 0.768, 10.281], [6.364, 3.565, 14.164], [8.424, 2.402, 9.202], [2.497, 7.604, 7.612], [1.251, 2.215, 11.117], [8.548, 8.969, 5.855], [0.393, 4.509, 6.592], [0.736, 9.721, 12.341], [6.854, 7.806, 7.329], [10.115, 5.268, 8.955], [3.456, 1.596, 9.332], [5.194, 7.458, 12.687], [9.142, 8.653, 8.425], [6.147, 5.694, 6.056], [2.276, 0.732, 5.626], [8.913, 0.657, 7.392], [0.794, 3.528, 10.353], [10.33, 0.14, 5.248], [10.427, 1.564, 11.798], [8.212, 4.478, 7.299], [10.103, 10.495, 11.516], [4.796, 1.503, 5.476], [8.768, 4.156, 11.028], [2.027, 4.667, 6.545], [2.897, 6.764, 10.059], [8.641, 9.896, 11.895], [3.798, 3.149, 9.557], [0.05, 9.358, 8.846], [5.188, 3.966, 9.477], [3.748, 0.166, 12.974], [5.989, 9.996, 11.83], [3.375, 9.104, 11.02], [6.69, 4.342, 6.756], [7.545, 0.778, 5.132], [4.416, 7.71, 5.861], [2.776, 3.269, 6.136], [7.35, 0.149, 11.25], [5.593, 3.934, 7.898], [2.401, 5.958, 5.578], [9.656, 5.201, 7.407], [9.346, 6.672, 6.796], [7.652, 1.693, 11.688], [8.824, 0.057, 5.86], [1.524, 5.814, 12.53], [2.21, 8.025, 10.774], [0.979, 8.413, 9.822], [1.202, 10.078, 5.953], [2.55, 5.073, 8.034], [4.798, 6.534, 8.177], [0.306, 5.78, 11.452], [5.084, 5.344, 10.283], [6.364, 1.635, 5.889], [6.283, 3.152, 10.293], [6.475, 1.238, 7.471], [7.816, 2.913, 10.633], [3.366, 1.736, 6.242], [7.773, 1.135, 8.454], [0.888, 9.844, 7.544], [4.414, 10.242, 11.527], [8.456, 7.984, 7.121], [6.737, 3.186, 5.644], [4.918, 2.79, 14.367], [7.322, 0.092, 9.622], [1.851, 8.677, 5.36], [2.884, 0.74, 18.484], [4.452, 2.267, 23.192], [6.296, 4.422, 12.813], [8.064, 3.162, 19.552], [0.759, 8.698, 19.374], [2.701, 1.118, 23.616], [10.215, 2.625, 15.789], [9.494, 10.229, 15.97], [2.699, 10.184, 22.089], [6.204, 10.182, 22.087], [0.724, 4.546, 17.87], [4.451, 3.52, 21.61], [6.974, 8.573, 14.986], [6.204, 8.81, 23.557], [9.702, 8.809, 23.568], [7.962, 8.772, 21.606], [4.483, 1.924, 17.942], [2.699, 6.371, 23.618], [2.646, 9.833, 19.991], [4.452, 0.795, 21.801], [9.699, 4.929, 22.093], [7.951, 6.047, 21.798], [6.202, 1.118, 23.615], [2.938, 7.624, 18.682], [6.188, 0.807, 18.331], [4.451, 7.517, 23.189], [4.402, 3.434, 19.533], [0.943, 8.771, 21.606], [7.954, 3.522, 21.608], [9.71, 9.867, 19.848], [7.505, 9.65, 17.788], [9.756, 2.229, 19.512], [0.95, 0.798, 21.8], [2.698, 4.93, 22.096], [4.45, 6.044, 21.802], [1.0, 3.282, 19.457], [6.14, 4.747, 19.928], [6.203, 3.559, 23.563], [1.396, 1.924, 17.79], [7.953, 0.798, 21.797], [1.481, 9.839, 17.636], [0.486, 7.428, 17.713], [0.95, 3.52, 21.613], [2.697, 8.81, 23.557], [6.201, 6.369, 23.616], [7.953, 2.265, 23.191], [6.201, 4.931, 22.092], [3.146, 1.925, 13.932], [4.452, 8.77, 21.606], [6.409, 4.379, 15.644], [6.282, 9.958, 19.984], [8.318, 3.378, 16.164], [8.075, 7.045, 17.457], [7.695, 2.7, 14.392], [9.696, 4.726, 19.959], [7.953, 7.517, 23.188], [2.455, 5.792, 16.255], [9.697, 3.557, 23.567], [8.35, 8.683, 16.276], [0.521, 0.834, 16.306], [0.948, 7.518, 23.19], [2.734, 4.585, 19.972], [9.698, 6.366, 23.618], [9.702, 10.179, 22.091], [9.701, 1.114, 23.618], [0.949, 6.046, 21.802], [4.44, 8.579, 19.513], [6.17, 7.461, 19.333], [4.526, 9.916, 18.048], [9.684, 5.865, 18.222], [2.701, 3.56, 23.568], [0.95, 2.264, 23.195], [6.27, 2.123, 19.806], [9.457, 5.123, 16.073], [2.308, 7.723, 16.703], [0.848, 4.485, 15.74], [6.293, 5.853, 18.064], [1.884, 0.576, 14.847], [1.987, 9.184, 13.805], [5.15, 6.697, 16.568], [2.571, 3.285, 15.365], [1.935, 7.461, 12.347], [0.944, 5.409, 13.957], [9.506, 7.381, 19.675], [4.779, 5.598, 12.206], [2.753, 2.083, 19.915], [4.441, 5.697, 14.293], [5.246, 7.613, 14.677], [2.876, 5.036, 12.174], [4.688, 4.55, 17.851], [7.936, 8.657, 19.548], [7.955, 4.536, 18.016], [0.985, 8.332, 15.175], [4.164, 4.598, 15.89], [3.538, 8.572, 15.132], [7.625, 2.035, 17.545]]}, "run_times": ["melt and quench of 2 cells with the learned potential PET-MAD, 64 runs (168 atoms): 4,384 to 7,392 s each on 4 vCPUs (AMD EPYC).", "r²SCAN relaxation, 128 runs (168 atoms): 112 to 1,447 s each on 16 vCPUs (AMD EPYC, Intel Xeon).", "HSE06 single point, 4 runs (168 atoms): 461 to 690 s each on 16 vCPUs (AMD EPYC, Intel Xeon)."]}